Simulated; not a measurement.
{"formula": "Sr3Al3Ge2SbO14", "space_group": "P321", "property": "point defect", "of": {"defect": "F on O's site", "site": ["O", "2d", "1/3", "2/3", 0.8167]}, "method": {"name": "DD-RSH-CAM supercell at one k-point, with the atoms held where r²SCAN left them after a search in PBEsol, and corrected for its size", "program": "VASP 6.6.1, with our DFT code for the band gap and the permittivities, and pydefect 0.10.1 for the correction", "known_error": "Seventeen donors' levels were 0.19 eV from measured ones on average, but the six deeper than 0.1 eV were 0.4 off and the worst 1.7."}, "notes": ["VASP then ran DD-RSH-CAM on three of the defect's structures and on the perfect cell, with the atoms held. Those are the states that were stable in r²SCAN or might become so, and the hybrid hasn't tested any other charge. The valence-band top is the perfect cell's highest level, moved by r²SCAN's step from its k-point to the true top, and the gap of 7.6 eV is DD-RSH-CAM's by our DFT code. These values leave out spin–orbit coupling, which hardly changes the ground state's gap. DD-RSH-CAM's share of exact exchange falls from 100% at short range to 33% at long range, which is the inverse of the crystal's electronic permittivity, and is half way between at 0.3 Å.", "Only the nearest neighbours are listed, so longer bonds may be left out.", "In our tests on nine oxides of Zn, Cd or main-group metals, DD-RSH-CAM's gap was always wider than the measured one, by 0.7 eV on average. So this gap may be too wide, and levels may lie nearer one edge or both than is given.", "The remaining notes are on the crystal's structure and ground state.", "The gap in r²SCAN is typically 20 to 30% too narrow, by our tests."], "caution": "Some of these results are doubtful; see the notes after them.", "structure": {"cell": {"a": 8.311, "c": 5.051}, "sites": [["Sr", "3e", 0.4259, 0, 0], ["Al", "3f", 0.7512, 0, 0.5], ["Ge", "2d", "1/3", "2/3", 0.4771], ["Sb", "1a", 0, 0, 0], ["O", "2d", "1/3", "2/3", 0.8167], ["O", "6g", 0.0968, 0.2195, 0.7633], ["O", "6g", 0.1586, 0.6998, 0.334]], "relaxed_in": "r²SCAN", "starting_structure": "a calculated one from the Materials Cloud three-dimensional crystals database, as copied in the data set Massive Atomic Diversity"}, "values": {"host_band_gap_eV": 7.59, "stable_charges": [1, -1], "transition_levels": [{"charges": "+1/-1", "above_valence_band_eV": 5.69, "below_conduction_band_eV": 1.91}]}, "ground_state": {"method": "r²SCAN", "program": "our DFT code", "energy_above_hull_meV_per_atom": 0, "magnetic_order": "none"}, "notes_on_the_results": {"notes": ["Charges from +1 to −1 were calculated, in a supercell of 69 atoms whose images lie 9.7 Å apart. There, at one mean-value k-point, away from Γ, VASP relaxed 13 defect structures with PBEsol, and then, with r²SCAN, the best at each charge that the defect held. A relaxation stops, often at its first step in the second functional, once it is predicted to gain under 4 meV more in the first or 8 meV in the second, and that gain is counted. One that runs out of steps may have up to 50 meV left. The size correction (after Kumagai and Oba) uses a static permittivity of 9.5 to 12.5 by axis. Of three sites it is on the one that is lowest at a charge of +1, by 0.04 and 0.37 eV in PBEsol. Its other charges were started only there, and on another site its levels may differ.", "As the Fermi level rises through the gap, the defect's charge goes from +1 to −1. (+1/−1) lies 5.69 eV above the valence-band top and 1.91 eV below the conduction-band bottom. It takes more than one electron at once (negative U), and there the charge 0 lies 0.60 eV higher.", "Counting from the valence-band top, the study from r²SCAN's energies, in HSE06's gap of 5.5 eV, has (+1/−1) at 3.94 eV. That puts (+1/−1) 1.53 eV below HSE06's conduction-band bottom.", "At a charge of +1, it has 1 Ge at 1.83 Å, where O had 1 Ge at 1.72 Å. At a charge of −1, it has 1 Ge at 2.18 Å, 3 O at 2.49 Å and 3 Sr at 2.55 Å, where O had 1 Ge at 1.72 Å and 3 Sr at 2.64 Å (of which 1 Ge is now 2.85 Å away), and lies 1.2 Å off the site, and 3 O atoms have moved 0.7 Å off their sites.", "At a charge of −1, DD-RSH-CAM leaves a force of 1.1 eV/Å, net of any in the perfect cell, on an atom, so that state might gain up to some tenths of an eV by relaxing."]}, "run_times": {"this_property": ["Our DFT code, r²SCAN DFPT permittivity and Born charges with their ground state (23 atoms, 36 k-points, further k-points of its own for the field's response): 24 s on 16 vCPUs (AMD EPYC).", "Our DFT code, RPA@r²SCAN dielectric matrix at one q-point with its ground state (23 atoms, 2 k-points, 1,261 empty bands, 150 eV screening cutoff): 29 s on 16 vCPUs (AMD EPYC).", "Our DFT code, DD-RSH-CAM single point (23 atoms, 36 k-points): 61 s on 16 vCPUs (AMD EPYC).", "Our DFT code, DD-RSH-CAM's screened stand-in single point with band energies (23 atoms, 36 k-points, bands at 2 k-points): 92 s on 16 vCPUs (AMD EPYC).", "Our DFT code, r²SCAN single point (23 atoms, 36 k-points): 21 s on 4 vCPUs (Intel Xeon Platinum 8259CL).", "Our DFT code, HSE06 single point with band energies (23 atoms, 36 k-points, bands at 2 k-points): 74 s on 16 vCPUs (AMD EPYC).", "Our DFT code, r²SCAN single point with band energies (23 atoms, 72 k-points, bands at 4 k-points): 18 s on 4 vCPUs (AMD EPYC).", "Our DFT code, r²SCAN DFPT Γ-point phonons, permittivity and Born charges with their ground state (23 atoms, 36 k-points, further k-points of its own for the field's response): 71 s on 16 vCPUs (AMD EPYC).", "pydefect, finite-size charge corrections, 14 runs: 2 to 3 s each on 4 vCPUs (AMD EPYC), summing to 38 s.", "Its runs, timed or not, include those on the perfect crystal, and the semilocal search for the defect's structures."]}}